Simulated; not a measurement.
{"material": "amorphous Si₃₆B₃₅Y₂₉ oxide", "nominal_atomic_percent": {"B": 13.06, "O": 62.69, "Si": 13.43, "Y": 10.82}, "how_its_cells_were_made": "The learned potential PET-MAD-S 1.6 cooled 6 melts of about 100 atoms (starting temperature 4000 to 4400 K) at 110 to 120 K/ps, with its pressure corrected to DFT's, to 45% of their starting temperature, and then to 300 K in a few ps. VASP, in r²SCAN+rVV10 without spin, then relaxed each glass's atoms and volume at 0 K. Springs kept the hot anions from pairing. So fast a quench leaves more disorder than a real glass has, and the composition may really crystallise or unmix.", "caution": "Some of these results are doubtful; see the notes after them.", "cell": "Number 1 of 6. One cell's values scatter about the glass's.", "atoms_in_the_cell": {"B": 13, "O": 62, "Si": 13, "Y": 11}, "structure": {"method": "A learned potential's quench, last relaxed in r²SCAN+rVV10 by our DFT code.", "cubic_cell_side_angstrom": 10.836, "positions_angstrom": {"B": [[4.54, 4.27, 9.01], [9.91, 8.75, 0.38], [1.43, 8.91, 3.5], [3.58, 0.09, 0.1], [8.8, 4.02, 9.85], [2.53, 1.61, 7.05], [2.17, 6.45, 6.54], [8.51, 9.13, 3.84], [3.65, 1.97, 9.22], [2.01, 6.57, 9.09], [2.46, 0.38, 3.42], [10.2, 2.01, 4.87], [9.7, 0.4, 1.0]], "O": [[6.27, 0.01, 2.68], [4.82, 0.01, 0.53], [7.69, 4.3, 5.63], [9.24, 9.96, 0.53], [5.78, 6.01, 5.86], [7.48, 3.32, 2.39], [6.66, 2.06, 7.01], [6.51, 8.82, 0.77], [7.72, 6.37, 1.97], [10.59, 1.05, 8.11], [0.63, 2.0, 5.36], [1.95, 4.19, 4.31], [4.59, 1.2, 8.51], [3.06, 2.34, 5.96], [4.06, 3.23, 9.73], [5.17, 7.63, 3.98], [5.54, 4.46, 3.68], [2.46, 8.16, 2.99], [5.34, 8.54, 9.19], [2.23, 7.86, 9.5], [5.7, 1.69, 4.48], [2.46, 6.22, 7.85], [9.93, 2.53, 3.62], [6.08, 10.37, 7.31], [1.38, 5.69, 9.94], [5.53, 4.64, 1.06], [2.81, 9.78, 0.41], [8.17, 8.09, 4.48], [4.99, 2.31, 2.09], [1.05, 3.49, 0.49], [0.92, 6.53, 6.07], [3.01, 1.17, 10.32], [6.99, 6.64, 10.18], [9.24, 7.61, 0.15], [0.37, 5.52, 1.77], [8.96, 6.13, 6.92], [4.45, 5.5, 9.68], [10.83, 9.39, 7.03], [7.2, 0.92, 9.27], [8.88, 4.95, 0.08], [2.93, 5.32, 1.17], [4.69, 7.17, 0.64], [9.67, 5.61, 4.52], [2.46, 2.23, 8.28], [7.22, 7.99, 7.5], [0.33, 8.28, 4.01], [7.99, 4.16, 8.81], [3.17, 6.54, 5.54], [9.58, 2.9, 10.01], [0.07, 0.91, 0.88], [2.03, 0.35, 6.88], [1.48, 10.32, 3.53], [4.71, 8.31, 6.6], [1.21, 10.26, 9.24], [0.43, 8.72, 0.43], [2.33, 1.73, 3.45], [10.07, 3.75, 6.68], [8.66, 1.2, 1.44], [9.15, 1.4, 5.53], [8.9, 10.22, 3.38], [3.81, 10.83, 3.24], [5.14, 4.29, 7.82]], "Si": [[5.9, 7.83, 10.52], [4.36, 5.55, 0.46], [1.4, 5.04, 0.62], [1.65, 9.13, 10.3], [5.88, 8.82, 7.63], [0.69, 10.63, 7.69], [4.69, 7.15, 5.46], [6.11, 0.97, 8.07], [9.24, 4.86, 5.93], [8.21, 6.41, 0.48], [1.95, 2.68, 4.73], [5.89, 3.67, 2.32], [5.11, 1.05, 3.13]], "Y": [[0.84, 1.85, 9.91], [1.19, 6.13, 3.77], [5.47, 3.51, 5.78], [10.0, 7.81, 5.95], [6.97, 0.09, 0.44], [7.24, 5.97, 4.02], [8.81, 2.27, 7.64], [9.85, 3.3, 1.58], [6.97, 5.86, 7.81], [4.53, 8.86, 2.28], [7.93, 1.41, 3.7]]}}, "density": {"method": "The volume that VASP's r²SCAN+rVV10 gave after the learned potential's quench.", "known_error": "It was 4% from the measured density (root mean square) in 45 oxide glasses and dense films.", "g_per_cm3": 3.23}, "thermal_conductivity": {"method": "Calculated by the harmonic theory of Allen and Feldman, in r²SCAN+rVV10 without spin, by our plane-wave PAW DFT code. That relaxed the cell's atoms again at its volume, to 0.003 eV/Å, and found its force constants by perturbation theory, at 500 eV and Γ. They were interpolated to 4×4×4 wavevectors, with the long-ranged forces of the Born charges. A mode's diffusivity sums its couplings to the others by the heat flux, and we gave that sum's delta function a Gaussian's standard deviation of 1.4 meV, which is four spacings of the lower half of the modes. The modes have Bose–Einstein statistics, and the structure is frozen at every temperature. Anharmonicity, the long free paths of sound waves, any electrons' heat and a film's interfaces are left out.", "known_error": "It usually reads low, and it failed its check on films. For about 55 bulk oxide glasses at room temperature, it gave a median 0.8 of the measured value, and 0.65 to 1.1 for eight in ten. About a quarter of those were measured as diffusivities, which we multiplied by our own heat capacities. For 19 oxide and nitride films the median was 0.8 too, but that range was 0.5 to 1.6, and it predicted the changes between one laboratory's films no better than assuming none. In–Zn and In–Ga–Zn oxides read 0.45 to 0.75, and no oxide of Hf or Zr could be checked. Other temperatures are nearly unchecked, and the cold values can be much lower still, as Si₃N₄'s was at 100 K.", "at_300_k_w_per_m_k": 0.663, "along_x_y_and_z_at_300_k_w_per_m_k": [0.644, 0.77, 0.575], "by_temperature_w_per_m_k": {"100 K": 0.379, "150 K": 0.497, "200 K": 0.573, "250 K": 0.625, "300 K": 0.663, "400 K": 0.715, "500 K": 0.747, "600 K": 0.769}}, "dielectric_response": {"method": "Perturbation theory in r²SCAN+rVV10 by our DFT code, on a shifted 2×2×2 mesh, with the ions' part from the harmonic modes at Γ. One soft mode can dominate that part in a cell.", "known_error": "These weren't themselves checked against measurements. In 356 oxide cells both constants were a median 2% above those of a method in VASP, whose static constant erred by about 25% against measured oxides. That one was 1.6 to 1.8 times too high for five of nine films with much La or Zr, and only 0.4 to 0.6 of the four highest measured constants, those of Nb₂O₅, SrTa₂O₆, LaLuO₃ and a bismuth borate.", "electronic_dielectric_constant": 2.75, "static_dielectric_constant": 8.82, "mean_born_charges_e": {"B": 2.28, "O": -1.81, "Si": 3.26, "Y": 3.66}}, "notes_on_the_results": {"caution": ["In this cell, as last relaxed in r²SCAN+rVV10 by our DFT code, boron has only two neighbours within 2 Å at 1 of 13 sites. The learned potential's fast quench often leaves such atoms, which a real glass needn't have. In r²SCAN+rVV10, cells with them typically have a harmonic mode at 1,800 to 2,100 cm⁻¹, which cells without them lack."]}, "run_times": ["r²SCAN+rVV10 relaxation, perturbation theory with a field and Allen–Feldman sums in our DFT code (99 atoms): 433 s on 16 vCPUs (AMD EPYC)."]}